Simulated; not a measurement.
{"formula": "BaZn4Sn3", "space_group": "P4/mmm", "property": "relaxed structure and formation energy", "method": {"name": "r²SCAN", "program": "dft", "known_error": "On alloys and other crystals with few anions or none in our tests, it missed measured formation enthalpies by 0.05 eV per atom and volumes by 1.5% on average. Its competing phases and elements may have used any of our builds. Put on one zero, their energies agreed within 0.13 meV per atom in nine of ten, but about one magnetic run in fifty ended in another state."}, "notes": ["A learned potential took the relaxation's first steps, and DFT finished it. No distortion of lower symmetry was looked for, except any that an order of spins or orbitals brings, so the crystal may be unstable against one.", "The values with spin–orbit coupling rest on a further run, with no atom moved. All the others leave it out.", "The hull is built from a list of measured and predicted phases of these elements, in the same method. Most of those were relaxed by a learned potential and then loosely by DFT, which in a few left the potential's cell as it was.", "The states at the Fermi level are averaged over about 0.1 eV.", "A label such as Sn1 counts that element's sites, in the structure's order.", "The formation energy is relative to bcc Ba, hcp Zn and grey Sn.", "Our list of phases has no other structure of this formula, so none was compared.", "r²SCAN puts grey tin, the reference for Sn, about 0.1 eV per atom too far below white tin, the metal (against the real difference in Mehl et al., arXiv:2010.07168). So a metal's formation energy can be about 0.1 eV too high for each Sn atom, as our fit to measured intermetallics also finds, with a wide scatter. That changes its energy above the hull only where elemental Sn is a competing phase."], "values": {"formation_energy_eV_per_atom": -0.251, "energy_above_hull_meV_per_atom": 57, "cohesive_energy_eV_per_atom": 2.46, "band_gap_eV": 0.0, "states_at_fermi_level_per_eV_per_atom": 0.3, "unenhanced_sommerfeld_coefficient_mJ_per_K2_per_mol_of_atoms": 0.71, "density_g_per_cm3": 6.51, "volume_Å3_per_atom": 24.08, "magnetic_order": "none", "formation_energy_with_spin_orbit_eV_per_atom": -0.252, "band_gap_with_spin_orbit_eV": 0.0, "states_at_fermi_level_with_spin_orbit_per_eV_per_atom": 0.27, "dimensions_of_bonding": 3, "is_polar": false, "nearest_neighbours_Å": {"Zn–Zn": 2.72, "Zn–Sn": 2.74, "Ba–Zn": 3.64}, "neighbours": {"Ba": "8 Zn at 3.64 Å and 8 Sn at 3.73 Å [2 more Sn at 4.06 Å]", "Zn": "1 Zn at 2.72 Å, 4 Sn (2 at 2.74 and 2 at 2.79 Å) and 2 Ba at 3.64 Å [4 more Zn at 3.44 Å]", "Sn1": "8 Zn at 2.79 Å [distorted cube]", "Sn2": "4 Zn at 2.74 Å, 1 Sn at 2.88 Å and 4 Ba at 3.73 Å"}, "lowest_mixture_of_other_formulas": [{"formula": "BaZn2Sn2", "space_group": "P4/nmm", "share_of_atoms": 0.511, "formation_energy_eV_per_atom": -0.467, "structure_is_from": "the Materials Project"}, {"formula": "BaZn13", "space_group": "Fm-3c", "share_of_atoms": 0.318, "formation_energy_eV_per_atom": -0.216, "structure_is_from": "the Materials Project"}, {"formula": "Sn", "share_of_atoms": 0.171}], "energy_above_that_mixture_meV_per_atom": 57}, "structure": {"cell": {"a": 4.868, "c": 8.13}, "sites": [["Ba", "1a", 0, 0, 0], ["Zn", "4i", 0, 0.5, 0.3325], ["Sn", "1b", 0, 0, 0.5], ["Sn", "2h", 0.5, 0.5, 0.1768]], "relaxed_in": "r²SCAN", "before_relaxation": {"source": "a calculated one from the Open Quantum Materials Database", "space_group": "P4/mmm", "cell": {"a": 4.919, "c": 8.196}, "sites": [["Ba", "1a", 0, 0, 0], ["Zn", "4i", 0, 0.5, 0.3309], ["Sn", "1b", 0, 0, 0.5], ["Sn", "2h", 0.5, 0.5, 0.1763]]}}, "notes_on_the_results": {"notes": ["No lower state came from starting with parallel spins."]}, "run_times": {"relaxation_and_ground_state": ["The learned potential PET-MAD, first guess at the structure, which DFT may not use (8 atoms): 12 s on 4 vCPUs (AMD EPYC).", "r²SCAN single point, 5 runs (8 atoms): from 8 s (150 k-points, light settings) to 12 s (486 k-points) on 4 vCPUs (AMD EPYC), summing to 48 s.", "r²SCAN relaxation (8 atoms, 192 k-points, 4 steps): 15 s on 4 vCPUs (AMD EPYC).", "r²SCAN relaxation (8 atoms, 486 k-points, 4 steps): 11 s on 16 vCPUs (AMD EPYC).", "r²SCAN single point with band energies, 3 runs (8 atoms, 216 k-points): from 15 s (bands at 45 k-points) to 33 s (bands at 126 k-points) on 4 vCPUs (AMD EPYC), summing to 64 s.", "r²SCAN single point with band energies (8 atoms, 216 k-points, bands at 380 k-points): 11 s on 16 vCPUs (AMD EPYC).", "r²SCAN single point with density of states (8 atoms, 108 k-points, 864-point k-mesh for the density of states): 13 s on 4 vCPUs (AMD EPYC).", "r²SCAN+SOC single point with density of states (8 atoms, 108 k-points, 864-point k-mesh for the density of states): 18 s on 16 vCPUs (AMD EPYC).", "Together these used 21 vCPU-minutes."]}}